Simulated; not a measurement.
{"formula": "K2PbBr4", "space_group": "Cmmm", "property": "orbital make-up of the electronic states", "method": {"name": "r²SCAN+rVV10, with Löwdin's projections of the states", "program": "our DFT code", "known_error": "In our tests on 61 crystals, our DFT code and VASP agreed within 0.05 eV on a centre and 1 point on a share nine times in ten, but another choice of orbitals often changes a share by 10 to 60% of itself, and typically moves a centre by 0.1 eV, or by 0.3 for an early metal's d and 0.7 for a metal's p."}, "notes": ["Our DFT code projects the states on free atoms' orbitals, made orthogonal by Löwdin's method, and our own script averages over energy, so counts and shares are approximate.", "A shell's centre is the mean energy of the middle 80% of its filled states, over all its element's atoms, and its marks are the means around their 10% and 90% points. Its count includes its share of the bonds, so a formally empty shell has one too.", "Energies are from the valence-band top, and states are counted down to −17 eV. A shell may have gaps between its marks, so its centre is a mean and needn't be a level. Weight in a distant band can pull a mark far out, and the centre too.", "The shares of the highest filled and the lowest empty state are means over any states that are degenerate with them. Those within 0.3 eV can differ, since a flatter band nearby can outweigh that state.", "The rest of the states lies in shells that aren't named, such as most elements' outer s, or in no orbital, as between the atoms. Most metals' empty p shells aren't projected on, so their neighbours' counts and shares take in part of that weight.", "These states are calculated without spin–orbit coupling, which would split Br 4p and Pb 6p.", "The remaining notes are on the crystal's structure and ground state.", "Without spin–orbit coupling, the gap in r²SCAN+rVV10 of a halide of Tl or Pb is typically about 10% too narrow.", "With spin–orbit coupling a gap in r²SCAN+rVV10 is usually too narrow, so it needn't be nearer the real one than the gap without."], "structure": {"cell": {"a": 9.329, "b": 13.027, "c": 4.489}, "sites": [["K", "4e", 0.25, 0.25, 0], ["Pb", "2c", 0.5, 0, 0.5], ["Br", "4g", 0.2775, 0, 0], ["Br", "4j", 0, 0.2677, 0.5]], "relaxed_in": "r²SCAN+rVV10", "starting_structure": "a calculated one from the Alexandria database"}, "values": {"filled_shells": {"K 3p": {"electrons_per_atom": 6.0, "centre_eV": -12.1, "lower_mark_eV": -12.2, "upper_mark_eV": -12.0}, "Pb 6s": {"electrons_per_atom": 2.0, "centre_eV": -6.2, "lower_mark_eV": -7.2, "upper_mark_eV": -0.2}, "Pb 6p": {"electrons_per_atom": 1.4, "centre_eV": null, "lower_mark_eV": null, "upper_mark_eV": -1.8}, "Br 4p": {"electrons_per_atom": 5.6, "centre_eV": -1.34, "lower_mark_eV": -2.3, "upper_mark_eV": -0.7}}, "shares_within_0.3_eV_of_the_valence_band_top_percent": {"Br 4p": 82, "Pb 6s": 17, "the rest": 1}, "shares_within_0.3_eV_of_the_conduction_band_bottom_percent": {"Pb 6p": 77, "Br 4p": 11, "the rest": 13}, "shares_of_the_highest_filled_state_percent": {"Br 4p": 82, "Pb 6s": 17}, "shares_of_the_lowest_empty_state_percent": {"Pb 6p": 75, "Br 4p": 9, "the rest": 16}}, "ground_state": {"method": "r²SCAN+rVV10", "program": "our DFT code", "energy_above_hull_meV_per_atom": 29, "magnetic_order": "none"}, "notes_on_the_results": {"notes": ["Part of Pb 6p lies far down, among the s bands, which pull its lower mark down to −13.2 eV, and can pull its centre too, which comes out at −3.23 eV, so neither is given as a value.", "The highest energy at which K 3p holds most of the states is −11.92 eV, and the next band begins 4.95 eV above that.", "The remaining notes are on the crystal's structure and ground state.", "Another structure of this formula, one built by analogy with a form of K₂PbCl₄, in space group Pbam, lies 25 meV per atom below the crystal."]}, "run_times": {"this_property": ["Our DFT code, r²SCAN+rVV10 single point with density of states (7 atoms, 96 k-points, 832-point k-mesh for the density of states): 29 s on 16 vCPUs (Intel Xeon)."]}}